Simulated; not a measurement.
{"formula": "V5IrPt4", "space_group": "P4/mmm", "property": "relaxed structure and formation energy", "method": {"name": "r²SCAN", "program": "dft", "known_error": "On magnetic metals in our tests, it missed measured formation enthalpies by 0.08 eV per atom and volumes by 2% on average. Its competing phases and elements may have used any of our builds. Put on one zero, their energies agreed within 0.13 meV per atom in nine of ten, but about one magnetic run in fifty ended in another state."}, "notes": ["A learned potential took the relaxation's first steps, and DFT finished it. No distortion of lower symmetry was looked for, except any that an order of spins or orbitals brings, so the crystal may be unstable against one.", "The values with spin–orbit coupling rest on a further run, with no atom moved and the spins started along c. All the others leave it out.", "The hull is built from a list of measured and predicted phases of these elements, in the same method. Most of those were relaxed by a learned potential and then loosely by DFT, which in a few left the potential's cell as it was.", "In our tests the cohesive energies of 22 transition metals missed by 0.4 eV per atom on average, and a compound carries its elements' errors in proportion.", "The states at the Fermi level are averaged over about 0.1 eV.", "A label such as V1 counts that element's sites, in the structure's order.", "The formation energy is relative to bcc V, fcc Ir and fcc Pt.", "Our list of phases has no other structure of this formula, so none was compared.", "r²SCAN can give a metal moments that are too large, or that the real one lacks, and can choose the wrong order."], "structure": {"cell": {"a": 2.712, "c": 19.181}, "sites": [["V", "1a", 0, 0, 0], ["V", "2g", 0, 0, 0.2019], ["V", "2g", 0, 0, 0.4047], ["Ir", "1d", 0.5, 0.5, 0.5], ["Pt", "2h", 0.5, 0.5, 0.1012], ["Pt", "2h", 0.5, 0.5, 0.302]], "relaxed_in": "r²SCAN", "before_relaxation": {"source": "a calculated one from the Alexandria database", "space_group": "P4/mmm", "cell": {"a": 2.714, "c": 19.328}, "sites": [["V", "1a", 0, 0, 0], ["V", "2g", 0, 0, 0.2019], ["V", "2g", 0, 0, 0.4043], ["Ir", "1d", 0.5, 0.5, 0.5], ["Pt", "2h", 0.5, 0.5, 0.1008], ["Pt", "2h", 0.5, 0.5, 0.3013]]}}, "values": {"formation_energy_eV_per_atom": -0.623, "energy_above_hull_meV_per_atom": 41, "cohesive_energy_eV_per_atom": 5.94, "band_gap_eV": 0.0, "states_at_fermi_level_per_eV_per_atom": 0.64, "unenhanced_sommerfeld_coefficient_mJ_per_K2_per_mol_of_atoms": 1.5, "density_g_per_cm3": 14.45, "volume_Å3_per_atom": 14.11, "magnetic_order": "antiferromagnetic", "kind_of_order_is_decided_in_this_method": true, "net_moment_μB_per_formula_unit": 0.0, "formation_energy_with_spin_orbit_eV_per_atom": -0.62, "band_gap_with_spin_orbit_eV": 0.0, "states_at_fermi_level_with_spin_orbit_per_eV_per_atom": 0.66, "dimensions_of_bonding": 3, "is_polar": false, "nearest_neighbours_Å": {"V–Ir": 2.65, "Pt–Pt": 2.71, "V–V": 2.71}, "neighbours": {"V1": "4 V at 2.71 Å and 8 Pt at 2.73 Å [cuboctahedron]", "V2": "4 V at 2.71 Å and 8 Pt (4 at 2.71 and 4 at 2.72 Å) [cuboctahedron]", "V3": "4 Ir at 2.65 Å, 4 V at 2.71 Å and 4 Pt at 2.75 Å [cuboctahedron]", "Ir": "8 V at 2.65 Å and 4 Ir at 2.71 Å [cuboctahedron]", "Pt1": "4 Pt at 2.71 Å and 8 V (4 at 2.72 and 4 at 2.73 Å) [cuboctahedron]", "Pt2": "4 Pt at 2.71 Å and 8 V (4 at 2.71 and 4 at 2.75 Å) [cuboctahedron]"}, "shortest_distances_of_other_pairs_Å": {"Ir–Pt": 3.8}, "lowest_mixture_of_other_formulas": [{"formula": "VPt", "space_group": "Pmma", "share_of_atoms": 0.8, "formation_energy_eV_per_atom": -0.678, "structure_is_from": "the Materials Project"}, {"formula": "VIr", "space_group": "Cmmm", "share_of_atoms": 0.2, "formation_energy_eV_per_atom": -0.605, "structure_is_from": "the Materials Project"}], "energy_above_that_mixture_meV_per_atom": 41}, "repeats": [{"of": "relaxation and ground state", "report": ["It gave no result. It was stopped before it finished."], "run_times": {"this_calculation": ["The learned potential PET-OMat, finite-difference Hessian to precondition DFT's relaxation, 9 runs: from 7 s (10 atoms) to 14 s (20 atoms) on 4 vCPUs, summing to 95 s."]}}], "run_times": {"relaxation_and_ground_state": ["The learned potential PET-OMat, first guess at the structure, which DFT may not use (10 atoms): 8 s on 4 vCPUs (AMD EPYC).", "r²SCAN single point, 17 runs (10 atoms): from 10 s (72 k-points, spin-polarised) to 45 s (324 k-points, spin-polarised, light settings) on 4 vCPUs (AMD EPYC), summing to 8.0 min.", "r²SCAN single point, 27 runs (spin-polarised): from 11 s (20 atoms, 200 k-points, light settings) to 59 s (20 atoms, 392 k-points) on 16 vCPUs (AMD EPYC), summing to 11 min.", "r²SCAN relaxation, 9 runs (spin-polarised): from 16 s (10 atoms, 256 k-points, 6 steps) to 63 s (20 atoms, 168 k-points, 8 steps) on 16 vCPUs (AMD EPYC), summing to 4.6 min.", "r²SCAN single point with band energies (20 atoms, 392 k-points, bands at 111 k-points, spin-polarised): 56 s on 16 vCPUs (AMD EPYC).", "r²SCAN single point with density of states (20 atoms, 98 k-points, 784-point k-mesh for the density of states, spin-polarised): 34 s on 16 vCPUs (AMD EPYC).", "r²SCAN+SOC single point with density of states (20 atoms, 98 k-points, 784-point k-mesh for the density of states): 2.0 min on 16 vCPUs (AMD EPYC).", "Together these used 5.6 vCPU-hours."]}}